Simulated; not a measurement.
{"series": "A molecule parts over two of the surface's atoms (the proton's relay: H₂O; the surface: hydroxylated α-Al₂O₃(0001), with 15.3 bridging OH per nm²; the atoms to which its halves are drawn: Al and OH)", "what_changes": "the etchant", "about": "These values are gathered from the members' own records, and the series may have further members that aren't given here. A pair of members is compared in the methods that have both. The methods disagree on it if two put it in opposite orders, each by more than any stated margin, and it's otherwise too close to tell if one is within that margin. Signs are counted likewise. A percentage is null where the mean size is within the margin. Agreement between methods doesn't show that they're right.", "quantities": [{"quantity": "the largest rise on the whole way from the reactants to the products, any desorption included, in eV", "methods_and_checks": ["Plane-wave PAW DFT on slabs in the DFT code, with no zero-point terms. A learned potential proposed the structures, r²SCAN+rVV10 converged them, and any other method is a single point on those. This sort of step hasn't been checked against measurements. Where 17 saddles from the same search were set against experiments, mostly for small molecules on silicon and metals, r²SCAN+rVV10's energy from the gas was off by 0.38 eV on average (70% of their mean size), and too low in 16. RPBE has no dispersion term, so can put a state that dispersion binds, as it does a large adsorbed molecule, far too high. The methods' agreement is therefore also counted without it."], "members": [{"member": "HCl", "note": "Its own record lists a doubt. Its path starts with one bond already parted, for which no saddle was located. In its adsorbed complex a proton is shared or has passed to a base. It includes the relay's own desorption.", "r²SCAN+rVV10": 2.01, "HSE06-D3(BJ)": 1.85, "rev-vdW-DF2": 1.86, "RPBE": 1.16, "ωB97M-V": 1.84}, {"member": "HF", "note": "Its own record lists a doubt. Its path also pulls a cation from its site. It includes the relay's own desorption. In r²SCAN+rVV10 its surface after the step lies 2.65 eV above the lowest product found, so a better way to the gas may need up to that much less.", "r²SCAN+rVV10": 3.41, "HSE06-D3(BJ)": 3.35, "rev-vdW-DF2": 3.02, "RPBE": 1.93, "ωB97M-V": 3.28}], "agreement": {"margin": 0.03, "all methods but RPBE": {"on_each_member's_sign": {"agree": 2, "disagree": 0}, "on_each_pair's_order": {"agree": 1, "disagree": 0}}, "all methods": {"on_each_member's_sign": {"agree": 2, "disagree": 0}, "on_each_pair's_order": {"agree": 1, "disagree": 0}}, "HSE06-D3(BJ) against r²SCAN+rVV10": {"on_each_member's_sign": {"agree": 2, "disagree": 0}, "on_each_pair's_order": {"agree": 1, "disagree": 0}, "mean_difference": -0.11, "mean_absolute_difference_as_percent_of_the_mean_size": 4.1, "mean_absolute_difference_in_changes_between_members_as_percent_of_their_mean_size": 7.1}, "rev-vdW-DF2 against r²SCAN+rVV10": {"on_each_member's_sign": {"agree": 2, "disagree": 0}, "on_each_pair's_order": {"agree": 1, "disagree": 0}, "mean_difference": -0.27, "mean_absolute_difference_as_percent_of_the_mean_size": 10.0, "mean_absolute_difference_in_changes_between_members_as_percent_of_their_mean_size": 17.1}, "ωB97M-V against r²SCAN+rVV10": {"on_each_member's_sign": {"agree": 2, "disagree": 0}, "on_each_pair's_order": {"agree": 1, "disagree": 0}, "mean_difference": -0.15, "mean_absolute_difference_as_percent_of_the_mean_size": 5.5, "mean_absolute_difference_in_changes_between_members_as_percent_of_their_mean_size": 2.9}, "RPBE against r²SCAN+rVV10": {"on_each_member's_sign": {"agree": 2, "disagree": 0}, "on_each_pair's_order": {"agree": 1, "disagree": 0}, "mean_difference": -1.17, "mean_absolute_difference_as_percent_of_the_mean_size": 43.0, "mean_absolute_difference_in_changes_between_members_as_percent_of_their_mean_size": 45.0}}}, {"quantity": "the adsorption energy, in eV", "methods_and_checks": ["Plane-wave PAW DFT on slabs in the DFT code, with no zero-point terms. A learned potential proposed the structures, r²SCAN+rVV10 converged them, and any other method is a single point on those. This sort of step hasn't been checked against measurements. Where 17 saddles from the same search were set against experiments, mostly for small molecules on silicon and metals, r²SCAN+rVV10's energy from the gas was off by 0.38 eV on average (70% of their mean size), and too low in 16. RPBE has no dispersion term, so can put a state that dispersion binds, as it does a large adsorbed molecule, far too high. The methods' agreement is therefore also counted without it."], "members": [{"member": "HCl", "note": "Its own record lists a doubt. Its path starts with one bond already parted, for which no saddle was located. In its adsorbed complex a proton is shared or has passed to a base.", "rev-vdW-DF2": -1.54, "RPBE": -0.81, "ωB97M-V": -1.52}, {"member": "HF", "note": "Its own record lists a doubt. Its path also pulls a cation from its site.", "r²SCAN+rVV10": -1.5, "HSE06-D3(BJ)": -1.39, "rev-vdW-DF2": -1.4, "RPBE": -0.8, "ωB97M-V": -1.33}]}, {"quantity": "the reaction energy, in eV", "methods_and_checks": ["Plane-wave PAW DFT on slabs in the DFT code, with no zero-point terms. A learned potential proposed the structures, r²SCAN+rVV10 converged them, and any other method is a single point on those. This sort of step hasn't been checked against measurements. Where 17 saddles from the same search were set against experiments, mostly for small molecules on silicon and metals, r²SCAN+rVV10's energy from the gas was off by 0.38 eV on average (70% of their mean size), and too low in 16. RPBE has no dispersion term, so can put a state that dispersion binds, as it does a large adsorbed molecule, far too high. The methods' agreement is therefore also counted without it."], "members": [{"member": "HCl", "note": "Its own record lists a doubt. In its adsorbed complex a proton is shared or has passed to a base.", "r²SCAN+rVV10": 0.36, "HSE06-D3(BJ)": 0.19, "rev-vdW-DF2": 0.32, "RPBE": 0.34, "ωB97M-V": 0.32}, {"member": "HF", "note": "Its own record lists a doubt. Its path also pulls a cation from its site. It's to the lowest product found. The path's own is +1.91 eV in r²SCAN+rVV10.", "r²SCAN+rVV10": -0.74, "HSE06-D3(BJ)": -0.66, "rev-vdW-DF2": -0.7, "RPBE": -0.83, "ωB97M-V": -0.69}], "agreement": {"margin": 0.03, "all methods but RPBE": {"on_each_member's_sign": {"agree": 2, "disagree": 0}, "on_each_pair's_order": {"agree": 1, "disagree": 0}}, "all methods": {"on_each_member's_sign": {"agree": 2, "disagree": 0}, "on_each_pair's_order": {"agree": 1, "disagree": 0}}, "HSE06-D3(BJ) against r²SCAN+rVV10": {"on_each_member's_sign": {"agree": 2, "disagree": 0}, "on_each_pair's_order": {"agree": 1, "disagree": 0}, "mean_difference": -0.045, "mean_absolute_difference_as_percent_of_the_mean_size": 22.7, "mean_absolute_difference_in_changes_between_members_as_percent_of_their_mean_size": 22.7}, "rev-vdW-DF2 against r²SCAN+rVV10": {"on_each_member's_sign": {"agree": 2, "disagree": 0}, "on_each_pair's_order": {"agree": 1, "disagree": 0}, "mean_difference": 0.0, "mean_absolute_difference_as_percent_of_the_mean_size": 7.3, "mean_absolute_difference_in_changes_between_members_as_percent_of_their_mean_size": 7.3}, "ωB97M-V against r²SCAN+rVV10": {"on_each_member's_sign": {"agree": 2, "disagree": 0}, "on_each_pair's_order": {"agree": 1, "disagree": 0}, "mean_difference": 0.005, "mean_absolute_difference_as_percent_of_the_mean_size": 8.2, "mean_absolute_difference_in_changes_between_members_as_percent_of_their_mean_size": 8.2}, "RPBE against r²SCAN+rVV10": {"on_each_member's_sign": {"agree": 2, "disagree": 0}, "on_each_pair's_order": {"agree": 1, "disagree": 0}, "mean_difference": -0.055, "mean_absolute_difference_as_percent_of_the_mean_size": 10.0, "mean_absolute_difference_in_changes_between_members_as_percent_of_their_mean_size": 6.4}}}]}